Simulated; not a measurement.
{"formula": "KCa2BiCl8", "space_group": "P2/m", "property": "spin–orbit splittings at the band edges", "method": {"name": "r²SCAN with spin–orbit coupling", "program": "dft", "known_error": "In our tests on 11 semiconductors with no atom heavier than tellurium, r²SCAN's split-off energies were typically 5% under the measured ones (in Carrier and Wei, arXiv:cond-mat/0403409), while its gaps are usually too narrow, and its spin splittings have had only one test against measurement (Sakano et al., arXiv:1205.3005)."}, "notes": ["The bands, and so the gap, were made self-consistent with spin–orbit coupling, with no atom moved.", "The crystal has an inversion, which with time reversal keeps every level twofold, so no band's spins are split.", "Coordinates of k are in the reciprocal axes of the conventional cell.", "The remaining notes are on the crystal's structure and ground state.", "Without spin–orbit coupling, the gap in r²SCAN+rVV10 of a compound of Pb, Bi or Po can be far wider than the real one, as it is in PbTe and Bi₂Te₃.", "With spin–orbit coupling a gap in r²SCAN+rVV10 is usually too narrow, so it needn't be nearer the real one than the gap without."], "values": {"r²SCAN_gap_without_the_coupling_eV": 4.04, "r²SCAN_gap_with_the_coupling_eV": 3.13, "valence_top_at": "zone-boundary point k = (0.5, 0.5, 0)", "conduction_bottom_at": "near k = (0.29, 0.5, −0.21)", "valence_spin_splitting_meV": 0, "valence_spin_splitting_coefficient_α_eV_Å": 0, "conduction_spin_splitting_meV": 0, "conduction_spin_splitting_coefficient_α_eV_Å": 0}, "structure": {"cell": {"a": 6.286, "b": 8.515, "c": 6.554, "beta": 90.15}, "sites": [["K", "1a", 0, 0, 0], ["Ca", "2l", 0.5, 0.2444, 0.5], ["Bi", "1b", 0, 0.5, 0], ["Cl", "2m", 0.2673, 0, 0.6308], ["Cl", "2n", 0.2564, 0.5, 0.6554], ["Cl", "4o", 0.2544, 0.2753, 0.1577]], "relaxed_in": "r²SCAN+rVV10", "starting_structure": "a calculated one from the Alexandria database"}, "ground_state": {"method": "r²SCAN+rVV10", "program": "dft", "energy_above_hull_meV_per_atom": 52, "magnetic_order": "none"}, "notes_on_the_results": {"notes": ["Without the coupling, the conduction edge at the zone-boundary point k = (0.5, 0.5, 0) has three levels within 933 meV. With it, the second pair of levels there lies 1.81 eV higher than the first, and the third 2.30 eV higher. The closest fit to one threefold level has a split-off energy of 1.90 eV. That doesn't count as a value, since levels so far apart may be unrelated, and fit by chance.", "Without the coupling, the valence edge isn't a threefold level that lies clear of the other bands, so it gets no split-off energy."]}, "run_times": {"this_property": ["r²SCAN single point, 2 runs (12 atoms): 12 s (36 k-points) and 27 s (108 k-points) on 4 vCPUs (Intel Xeon).", "r²SCAN single point with band energies (12 atoms, 36 k-points, bands at 88 k-points): 16 s on 16 vCPUs (Intel Xeon).", "r²SCAN single point with band energies (12 atoms, 36 k-points, bands at 30 k-points): 23 s on 4 vCPUs (Intel Xeon).", "r²SCAN+SOC single point with band energies (12 atoms, 36 k-points, with a search for the band edges over many further k-points): 20 s on 16 vCPUs (Intel Xeon).", "Together these used 14 vCPU-minutes."]}}